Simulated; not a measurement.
{"formula": "Rb2InTiBr6", "space_group": "P2_1/c", "property": "electric field gradients and quadrupole couplings", "method": {"name": "r²SCAN+U+rVV10 (U = 1.4 eV on Ti)", "program": "dft", "known_error": "In our tests on 74 crystals, none a known magnet or with a U, 83 quadrupole couplings lay typically 10% from the measured ones, but small ones can be far off, and in four salts with nearly degenerate d orbitals Fe's Mössbauer splittings were mostly 1.6 to 3 times too large."}, "notes": ["The gradients are for atoms at rest. Vzz is the tensor's principal value of largest size. A coupling is the size of eQVzz/h, for the isotope's tabulated quadrupole moment Q (Stone, IAEA, INDC(NDS)-0833, 2021). A site's number counts its element's sites in the structure's order.", "Spin–orbit coupling is left out, which can move the gradients at and beside In. In our tests it moved some heavy elements' by next to nothing, and Bi's in Bi₂Se₃ by over half.", "The gradients are those of the magnetic state, whose order, uneven filling of the orbitals or slight distortion can give a site a gradient or an asymmetry that the structure's symmetry forbids. Where it makes a site's atoms differ, the largest is given. An NQR line leaves out the hyperfine field of that order, which would split it.", "The remaining notes are on the crystal's structure and ground state.", "In our tests on five chlorides and bromides, the gap in r²SCAN with a U was up to 1.5 eV too narrow.", "r²SCAN+U+rVV10 can choose the wrong magnetic order, or give one to a crystal that really has none.", "A U can give moments to a compound with one d electron that really has none, as it does the metal SrVO₃, and VO₂, whose ions really pair."], "caution": "The crystal's structure or ground state is in some doubt; see the notes after the results.", "values": {"sites": {"Rb": {"Vzz_1e21_V_per_m2": -1.64, "asymmetry": 0.03, "isotope": "87Rb", "quadrupole_coupling_size_MHz": 5.3, "highest_NQR_line_MHz": 2.65}, "In": {"Vzz_1e21_V_per_m2": 0.86, "asymmetry": 0.18, "isotope": "115In", "quadrupole_coupling_size_MHz": 16.1, "highest_NQR_line_MHz": 2.68}, "Ti": {"Vzz_1e21_V_per_m2": 8.36, "asymmetry": 0.22, "isotope": "49Ti", "quadrupole_coupling_size_MHz": 50.0, "highest_NQR_line_MHz": 10.7}, "Br1": {"Vzz_1e21_V_per_m2": 17.8, "asymmetry": 0.22, "Vzz_axis": "towards a neighbouring Ti", "isotope": "79Br", "quadrupole_coupling_size_MHz": 133, "highest_NQR_line_MHz": 66.9}, "Br2": {"Vzz_1e21_V_per_m2": 19.0, "asymmetry": 0.08, "Vzz_axis": "towards a neighbouring Ti", "isotope": "79Br", "quadrupole_coupling_size_MHz": 142, "highest_NQR_line_MHz": 71.0}, "Br3": {"Vzz_1e21_V_per_m2": 18.4, "asymmetry": 0.19, "Vzz_axis": "towards a neighbouring Ti", "isotope": "79Br", "quadrupole_coupling_size_MHz": 137, "highest_NQR_line_MHz": 69.1}}}, "structure": {"cell": {"a": 7.553, "b": 8.142, "c": 13.238, "beta": 123.23}, "sites": [["Rb", "4e", 0.2177, 0.0844, 0.7519], ["In", "2a", 0, 0, 0], ["Ti", "2d", 0.5, 0, 0.5], ["Br", "4e", 0.1676, 0.1669, 0.4574], ["Br", "4e", 0.2953, 0.7239, 0.4567], ["Br", "4e", 0.367, 0.0139, 0.2734]], "relaxed_in": "r²SCAN+U+rVV10 (U = 1.4 eV on Ti)", "starting_structure": "a calculated one from the Alexandria database"}, "ground_state": {"method": "r²SCAN+U+rVV10", "program": "dft", "energy_above_hull_meV_per_atom": 27, "magnetic_order": "antiferromagnetic"}, "notes_on_the_results": {"notes": ["By Löwdin's projections, Br1's p orbital along the axis of Vzz holds 1.72 electrons, and the two across it 1.91 each on average; Br2's p orbital along the axis of Vzz holds 1.71 electrons, and the two across it 1.91 each on average; Br3's p orbital along the axis of Vzz holds 1.71 electrons, and the two across it 1.91 each on average. These counts move charge from anions to cations, so they compare only between sites with like neighbours, and to about 0.03 electron. In our tests an imbalance of under 0.2 electron followed the gradient poorly.", "The remaining notes are on the crystal's structure and ground state.", "The spins lie 7.6 Å or more apart and hardly couple, so they would be paramagnetic at all but the lowest temperatures.", "The electrons with a U may settle in several states, and this is the lowest that a search found in this cell."]}, "run_times": {"this_property": ["r²SCAN+U+rVV10 single point with electric field gradients (40 atoms, 32 k-points, spin-polarised): 2.7 min on 16 vCPUs (Intel Xeon).", "r²SCAN+U+rVV10 single point (40 atoms, 32 k-points, spin-polarised): 2.8 min on 16 vCPUs (Intel Xeon).", "Together these used 89 vCPU-minutes."]}}